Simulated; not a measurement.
{"formula": "Sr2AuRhO6", "space_group": "C2/m", "property": "phonon spectrum", "method": {"name": "harmonic phonons by finite displacements in r²SCAN", "program": "Our DFT code for the forces and phonopy 4.13 for the interpolation, with our own scripts for the force constants and sums", "known_error": "In our tests of r²SCAN, 11 of 136 crystals with a measured structure had an imaginary mode, and in 7 crystals whose lowest mode was at 20i to 73i cm⁻¹, VASP's lay within 9 cm⁻¹ of it."}, "notes": ["The force constants are from frozen waves at 6 distinct wavevectors, on a superlattice that is at least 10 Å across. The softest waves were calculated again with more k-points.", "The zone's boundary is listed only where a wave doubles the cell.", "The dispersion's lines are in the reciprocal axes of the conventional cell, and run from Γ up to the wave that doubles the primitive cell. A point with * is interpolated, which is least sure for the lowest branches, and can make a real mode imaginary. Without the LO–TO splitting, its longitudinal modes may be too low at ζ = 0, and any interpolated point is less sure.", "A negative frequency is an imaginary one.", "Wavevectors q are in the reciprocal axes of the conventional cell.", "The values leave out spin–orbit coupling.", "The remaining notes are on the crystal's structure and ground state.", "The magnetic orders were compared without spin–orbit coupling, which is strong on Rh, and can change which is lowest.", "r²SCAN can choose the wrong magnetic order, or give one to a crystal that really has none."], "caution": "Some of these results are doubtful; see the notes after them.", "values": {"has_imaginary_modes": true, "most_imaginary_frequency_cm-1": -38, "most_imaginary_at": "q = (1, 0, 0)", "highest_frequency_cm-1": 699, "optical_frequencies_at_gamma_cm-1": [108, 129, 132, 137, 148, 171, 184, 186, 188, 223, 234, 258, 267, 293, 298, 353, 369, 382, 414, 455, 489, 589, 615, 629, 632, 644, 694], "frequencies_at_zone_boundary_cm-1": {"q = (1, 0, 0)": [-38, 71, 72, 108, 112, 114, 144, 153, 159, 171, 182, 205, 218, 244, 271, 285, 293, 297, 356, 376, 377, 414, 459, 485, 588, 617, 629, 633, 674, 696], "q = (0, 0, 1/2)": [54, 56, 83, 108, 112, 121, 144, 149, 163, 175, 177, 188, 199, 242, 269, 270, 280, 307, 362, 386, 394, 435, 439, 474, 615, 623, 625, 651, 686, 689], "q = (1/2, 1/2, 0)": [57, 70, 103, 105, 113, 126, 139, 163, 166, 172, 182, 194, 224, 264, 273, 291, 308, 320, 338, 341, 410, 427, 444, 457, 618, 629, 636, 636, 682, 682], "q = (1, 0, 1/2)": [64, 80, 86, 111, 116, 125, 134, 140, 167, 171, 178, 208, 218, 228, 271, 272, 284, 309, 383, 384, 392, 434, 458, 470, 614, 623, 623, 637, 672, 687], "q = (1/2, 1/2, 1/2)": [73, 87, 88, 100, 113, 118, 123, 140, 154, 172, 201, 207, 220, 264, 275, 283, 294, 298, 345, 366, 386, 421, 474, 482, 600, 607, 620, 646, 660, 678]}, "dispersion_cm-1": {"(ζ, 0, 0)": {"ζ = 0": [0, 0, 0, 108, 129, 132, 137, 148, 171, 184, 186, 188, 223, 234, 258, 267, 293, 298, 353, 369, 382, 414, 455, 489, 589, 615, 629, 632, 644, 694], "ζ = 1/2*": [6, 50, 76, 83, 116, 128, 142, 147, 162, 186, 188, 200, 214, 239, 263, 278, 293, 297, 355, 373, 379, 413, 457, 488, 589, 616, 629, 632, 656, 698], "ζ = 1": [-38, 71, 72, 108, 112, 114, 144, 153, 159, 171, 182, 205, 218, 244, 271, 285, 293, 297, 356, 376, 377, 414, 459, 485, 588, 617, 629, 633, 674, 696]}, "(0, ζ, 0)": {"ζ = 0": [0, 0, 0, 108, 129, 132, 137, 148, 171, 184, 186, 188, 223, 234, 258, 267, 293, 298, 353, 369, 382, 414, 455, 489, 589, 615, 629, 632, 644, 694], "ζ = 1/2*": [36, 84, 101, 109, 117, 120, 148, 160, 162, 163, 186, 195, 227, 265, 278, 284, 311, 320, 328, 348, 413, 423, 446, 456, 620, 625, 635, 645, 673, 685], "ζ = 1": [-38, 71, 72, 108, 112, 114, 144, 153, 159, 171, 182, 205, 218, 244, 271, 285, 293, 297, 356, 376, 377, 414, 459, 485, 588, 617, 629, 633, 674, 696]}, "(0, 0, ζ)": {"ζ = 0": [0, 0, 0, 108, 129, 132, 137, 148, 171, 184, 186, 188, 223, 234, 258, 267, 293, 298, 353, 369, 382, 414, 455, 489, 589, 615, 629, 632, 644, 694], "ζ = 1/4*": [32, 57, 101, 105, 109, 124, 134, 139, 151, 179, 181, 190, 226, 227, 267, 270, 284, 304, 360, 381, 384, 428, 447, 479, 600, 624, 629, 632, 667, 695], "ζ = 1/2": [54, 56, 83, 108, 112, 121, 144, 149, 163, 175, 177, 188, 199, 242, 269, 270, 280, 307, 362, 386, 394, 435, 439, 474, 615, 623, 625, 651, 686, 689]}}, "density_of_states": {"bin_width_cm-1": 40, "percent_of_modes": [1, 5, 11, 11, 9, 7, 8, 8, 4, 6, 4, 5, 1, 0, 1, 11, 5, 3], "percent_imaginary": 0.1}, "mean_frequency_cm-1": null, "zero_point_energy_meV_per_atom": null, "vibrational_entropy_J_per_K_mol_atoms": null, "isochoric_heat_capacity_J_per_K_mol_atoms": null}, "structure": {"cell": {"a": 10.674, "b": 5.41, "c": 5.145, "beta": 111.67}, "sites": [["Sr", "4i", 0.2313, 0, 0.7111], ["Au", "2a", 0, 0, 0], ["Rh", "2d", 0, 0.5, 0.5], ["O", "4i", 0.3273, 0, 0.2266], ["O", "8j", 0.0773, 0.2467, 0.3068]], "relaxed_in": "r²SCAN", "starting_structure": "a calculated one from the Alexandria database"}, "ground_state": {"method": "r²SCAN", "program": "our DFT code", "energy_above_hull_meV_per_atom": 60, "magnetic_order": "antiferromagnetic", "kind_of_order_is_decided_in_this_method": false}, "notes_on_the_results": {"notes": ["With so small a gap the electrons are smeared by 0.15 eV, as a metal's are, which can put some of them across it.", "The band gap in r²SCAN is too small for Born charges, so the LO–TO splitting is left out near Γ, and the top of each band of modes may be too low. So may the highest frequency, and any gap between the bands may be too wide or not be real.", "There are imaginary modes at 1 of the 6 wavevectors that were calculated. The lowest calculated mode is 38i cm⁻¹ at the zone-boundary point q = (1, 0, 0). It has 68% of its kinetic energy on Sr and 32% on O, and moves the atoms mostly along b. O moves furthest. So the crystal would distort at 0 K, unless zero-point motion prevents it. Heat can make such a structure stable, which harmonic phonons can't show.", "The sums over the modes don't count as values, since they need every mode to be real. With every imaginary mode taken as a real one of the same size, the sums over the zone give a mean frequency of 316 cm⁻¹, a zero-point energy of 58.8 meV per atom, and at 298 K an entropy of 23.0 and a heat capacity of 20.0 J/(K·mol of atoms). The lowest gap in the spectrum runs from 489 to 588 cm⁻¹.", "The forces are those of its calculated antiferromagnetic order at 0 K.", "The remaining notes are on the crystal's structure and ground state.", "The magnetic order is undecided, since the lowest states are too close to rank with confidence.", "The gap depends on the order: in r²SCAN and on the same k-points, another state, with a net moment of 2.0 μB per formula unit, has a gap that is 0.11 eV narrower.", "Without a U, the gap in r²SCAN of a compound with moments on an open d shell can be several times too narrow."]}, "run_times": {"this_property": ["Our DFT code, r²SCAN single point, 97 runs (spin-polarised): from 17 s (20 atoms, 240 k-points) to 4.7 min (40 atoms, 120 k-points) on 16 vCPUs, summing to 2.5 h.", "phonopy, phonon spectrum and thermal properties from given force constants (10 atoms): 3 s on 4 vCPUs (Intel Xeon).", "phonopy, phonon density of states from given force constants (10 atoms): 3 s on 4 vCPUs (Intel Xeon).", "phonopy, phonon dispersion from given force constants (10 atoms): 2 s on 4 vCPUs (Intel Xeon).", "Together these used 39 vCPU-hours."]}}